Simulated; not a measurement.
{"formula": "Ba8PdP2", "space_group": "C2/m", "property": "relaxed structure and formation energy", "method": {"name": "r²SCAN", "program": "dft", "known_error": "On alloys and other crystals with few anions or none in our tests, it missed measured formation enthalpies by 0.05 eV per atom and volumes by 1.5% on average. Its competing phases and elements may have used any of our builds. Put on one zero, their energies agreed within 0.13 meV per atom in nine of ten, but about one magnetic run in fifty ended in another state."}, "notes": ["A learned potential took the relaxation's first steps, and DFT finished it. No distortion of lower symmetry was looked for, except any that an order of spins or orbitals brings, so the crystal may be unstable against one.", "In our tests the cohesive energies of 22 transition metals missed by 0.4 eV per atom on average, and a compound carries its elements' errors in proportion.", "The states at the Fermi level are averaged over about 0.1 eV.", "A label such as Ba1 counts that element's sites, in the structure's order.", "Our list of phases has no other structure of this formula, so none was compared."], "values": {"formation_energy_eV_per_atom": -0.618, "energy_above_hull_meV_per_atom": null, "cohesive_energy_eV_per_atom": 3.09, "band_gap_eV": 0.0, "states_at_fermi_level_per_eV_per_atom": 0.39, "unenhanced_sommerfeld_coefficient_mJ_per_K2_per_mol_of_atoms": 0.92, "density_g_per_cm3": 3.76, "volume_Å3_per_atom": 50.89, "magnetic_order": "antiferromagnetic", "kind_of_order_is_decided_in_this_method": true, "net_moment_μB_per_formula_unit": 0.0, "dimensions_of_bonding": 3, "is_polar": false, "nearest_neighbours_Å": {"Ba–P": 3.13, "Ba–Pd": 3.2}, "neighbours": {"Ba1": "1 P at 3.15 Å and 1 Pd at 3.20 Å (P–Ba–Pd 146°)", "Ba2": "3 P (1 at 3.14, 1 at 3.38 and 1 at 3.47 Å) [BaP₃, flat, with angles of 88, 92 and 180°]", "Ba3": "1 P at 3.13 Å and 1 Pd at 3.26 Å (P–Ba–Pd 138°)", "Pd": "6 Ba (2 at 3.20 and 4 at 3.26 Å) [octahedron, angles 82 to 98°]", "P": "6 Ba at 3.13 to 3.47 Å [PBa₆ octahedron, uneven bonds]"}, "lowest_mixture_of_other_formulas": null, "energy_above_that_mixture_meV_per_atom": null}, "structure": {"cell": {"a": 14.85, "b": 11.017, "c": 6.844, "beta": 90.45}, "sites": [["Ba", "4i", 0.1827, 0, 0.2498], ["Ba", "4i", 0.3944, 0, 0.744], ["Ba", "8j", 0.1024, 0.216, 0.7633], ["Pd", "2a", 0, 0, 0], ["P", "4i", 0.3945, 0, 0.2376]], "relaxed_in": "r²SCAN", "before_relaxation": {"source": "a calculated one from the Alexandria database", "space_group": "C2/m", "cell": {"a": 14.624, "b": 11.152, "c": 6.899, "beta": 91.02}, "sites": [["Ba", "4i", 0.1786, 0, 0.2647], ["Ba", "4i", 0.394, 0, 0.7416], ["Ba", "8j", 0.1045, 0.2195, 0.7721], ["Pd", "2a", 0, 0, 0], ["P", "4i", 0.3933, 0, 0.2266]]}}, "notes_on_the_results": {"notes": ["The hull is built from a list of measured and predicted phases of these elements, in the same method. Most of those were relaxed by a learned potential and then loosely by DFT, which in a few left the potential's cell as it was. Unlike the crystal, the competing phases and elements weren't searched for opposed orders of spins that no one atom holds, which could lower some of them.", "Through their 1 P, Ba1 and Ba3 each share corners with 5 Ba (Ba–P–Ba 88 to 178°). Through its 3 P, Ba2 shares edges with 2 Ba, and corners with 11 Ba (Ba–P–Ba 88 to 180°). That count leaves out Pd.", "The formation energy is relative to bcc Ba, fcc Pd (ferromagnetic in r²SCAN, unlike the real metal; the moments lower that metal by about 10 meV per Pd atom) and black P (measured enthalpies usually start from red P or else from white P, which lies higher). The magnetic state that is counted for Ba may not be the lowest in this method, and a lower one would raise the formation energy.", "Each spin is spread over several atoms or lies between them. The spin density's absolute value adds up to 3.60 μB per formula unit, and the moments within atomic spheres, without their signs, to 0.16. The state that counts as parallel spins has a net moment of 1.11 μB per formula unit, though part of that state's own spin density is opposed, so that its absolute value adds up to 3.44. DFT often gives a metal weak moments that the real one lacks, so this one's may not be real."]}, "run_times": {"relaxation_and_ground_state": ["The learned potential PET-MAD, first guess at the structure, which DFT may not use (11 atoms): 11 s on 4 vCPUs (AMD EPYC).", "r²SCAN single point, 2 runs (11 atoms): 25 s (72 k-points, light settings) and 44 s (24 k-points, spin-polarised) on 4 vCPUs (Intel Xeon).", "r²SCAN single point, 8 runs (spin-polarised, light settings): from 16 s (11 atoms, 72 k-points) to 1.8 min (22 atoms, 36 k-points) on 16 vCPUs, summing to 6.5 min.", "r²SCAN relaxation, 4 runs (11 atoms): from 20 s (80 k-points, 7 steps) to 35 s (80 k-points, spin-polarised, 5 steps) on 16 vCPUs, summing to 1.8 min.", "r²SCAN single point, 22 runs (spin-polarised): from 32 s (11 atoms, 32 k-points, light settings) to 17 min (22 atoms, 96 k-points) on 4 vCPUs (Intel Xeon), summing to 92 min.", "r²SCAN relaxation, 2 runs (22 atoms, spin-polarised): 3.2 min (45 k-points, 5 steps) and 4.5 min (96 k-points, 2 steps) on 16 vCPUs (Intel Xeon).", "r²SCAN single point with band energies (22 atoms, 96 k-points, bands at 68 k-points, spin-polarised): 4.5 min on 16 vCPUs (Intel Xeon).", "Together these used 12 vCPU-hours."]}}